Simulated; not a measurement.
{"formula": "Ba2Mg3F10", "space_group": "C2/m", "property": "point defect", "of": {"defect": "interstitial Mg"}, "method": {"name": "HSE06 supercell at one k-point, with the atoms held where r²SCAN left them after a search in PBEsol, and corrected for its size", "program": "VASP 6.6.1, with our DFT code for the band gap and the permittivities, and pydefect 0.10.1 for the correction", "known_error": "This sort of defect wasn't checked systematically, but donors' levels deeper than 0.1 eV were 0.3 eV from measured ones on average, and anion vacancies' 0.5 eV."}, "notes": ["Charges from +2 to −4 were calculated, in a supercell of 60 atoms whose images lie 9.7 Å apart. There, at one mean-value k-point, away from Γ, VASP relaxed 17 defect structures with PBEsol, and then, with r²SCAN, the best at each charge that the defect held. A relaxation stops, often at its first step in the second functional, once it is predicted to gain under 4 meV more in the first or 8 meV in the second, and that gain is counted. One that runs out of steps may have up to 50 meV left. The size correction (after Kumagai and Oba) uses a static permittivity of 8.7 to 11.4 by axis.", "A charge more negative than 0 would be unusual for this defect, and isn't counted.", "Only its likeliest places were calculated, so a lower one may have been missed. Only the nearest neighbours are listed, so longer bonds may be left out.", "The remaining notes are on the crystal's structure and ground state.", "The gap of a halide in r²SCAN is typically 25 to 35% too narrow, by our tests."], "caution": "Some of these results are doubtful; see the notes after them.", "values": {"host_band_gap_eV": 9.49, "stable_charges": [2, 1, 0], "further_charges_may_be_stable": true, "transition_levels": [{"charges": "+2/+1", "above_valence_band_eV": 8.33, "below_conduction_band_eV": 1.16}, {"charges": "+1/0", "above_valence_band_eV": 8.5, "below_conduction_band_eV": 0.98}]}, "structure": {"cell": {"a": 18.487, "b": 5.931, "c": 7.783, "beta": 112}, "sites": [["Ba", "4i", 0.1143, 0, 0.7203], ["Ba", "4i", 0.2172, 0, 0.3154], ["Mg", "4g", 0, 0.2465, 0], ["Mg", "4i", 0.3227, 0, 0.984], ["Mg", "4i", 0.4262, 0, 0.5456], ["F", "4e", 0.25, 0.25, 0], ["F", "4h", 0, 0.2805, 0.5], ["F", "4i", 0.0168, 0, 0.1801], ["F", "4i", 0.2634, 0, 0.7195], ["F", "4i", 0.3664, 0, 0.2566], ["F", "4i", 0.4781, 0, 0.8179], ["F", "8j", 0.1107, 0.2473, 0.0263], ["F", "8j", 0.148, 0.262, 0.4736]], "relaxed_in": "r²SCAN", "starting_structure": "a calculated one from the Materials Project"}, "ground_state": {"method": "r²SCAN", "program": "our DFT code", "energy_above_hull_meV_per_atom": 0, "magnetic_order": "none"}, "notes_on_the_results": {"notes": ["VASP then ran HSE06 on five of the defect's structures and on the perfect cell, with the atoms held. Those are the states that were stable in r²SCAN or might become so, and the hybrid hasn't tested any other charge. The valence-band top is the perfect cell's highest level, moved by r²SCAN's step from its k-point to the true top, and the gap of 9.5 eV is HSE06's by our DFT code.", "The study in r²SCAN has these doubts. At a charge of −1, but for the move of the conduction-band bottom to HSE06's, electrons are bound hardly more deeply than in the perfect crystal, if at all, and may lie on the host. So that charge isn't counted. Whether a charge more negative than 0 is stable isn't known, since that turns on an energy that this method can't give. The hybrid ran only on its structures, so a level beside a charge of −1 isn't settled here either.", "As the Fermi level rises through the gap, the defect's charge seems to go from +2 to +1, then 0, then −2. (+2/+1) lies 8.33 eV above the valence-band top and 1.16 eV below the conduction-band bottom. (+1/0) lies 8.50 eV above the valence-band top and 0.98 eV below the conduction-band bottom. (0/−2) isn't settled, and came out 9.30 eV above the valence-band top and 0.19 eV below the conduction-band bottom. It takes more than one electron at once, but there the charge −1 lies 0.02 eV higher, so near that a negative U isn't shown.", "Counting from the valence-band top, the study from r²SCAN's energies, in the same gap, has (+2/+1) at 8.33 eV; (+1/0) at 8.69 eV; (0/−1) at 9.26 eV; (−1/−2) at 9.40 eV. Not all of that study's levels are settled.", "At a charge of +2, it has 6 F at 1.88 to 1.98 Å. At a charge of +1, with one unpaired electron and 71% of the atoms' spin on two Ba and one Mg, it has 6 F at 1.96 to 2.31 Å. At a charge of 0, it has 3 F at 1.97 to 2.09 Å, and one F atom has moved 1.1 Å away from it. At a charge of −2, it has 2 F at 1.99 Å, and one Ba atom has moved 1.0 Å away from it.", "At a charge of −2 and −4 at least one starting structure didn't settle, or rearranged the whole cell, and is left out. That near the conduction-band bottom, and at so high a charge, (0/−2) may not lie in the gap at all, given the error of the correction for the cell's size. At a charge of −2 the defect has more electrons than its kind usually holds. The extra electrons may be trapped on the host's atoms beside it, and no run shows whether they would be lower if trapped far away.", "The charge +1 is stable by only 0.08 eV, which is within this method's error, so it may not be stable at all. HSE06 often makes so wide a gap too narrow, by a few tenths of an eV or, in the widest, by over 2 eV, so levels may lie further from one edge or both than is given, and one just inside the true gap may be missed."]}, "run_times": {"this_property": ["Our DFT code, r²SCAN single point (30 atoms, 24 k-points): 8 s on 16 vCPUs (Intel Xeon).", "Our DFT code, HSE06 single point with band energies (30 atoms, 16 k-points, bands at 1 k-point): 2.1 min on 16 vCPUs (AMD EPYC).", "Our DFT code, r²SCAN single point with band energies (30 atoms, 48 k-points, bands at 4 k-points): 13 s on 16 vCPUs (AMD EPYC).", "Our DFT code, r²SCAN DFPT Γ-point phonons, permittivity and Born charges with their ground state (30 atoms, 24 k-points, further k-points of its own for the field's response): 5 s on one H100 GPU.", "pydefect, finite-size charge corrections, 26 runs: 2 to 5 s each on 4 vCPUs, summing to 61 s.", "Its runs, timed or not, include those on the perfect crystal, and the semilocal search for the defect's structures."]}}